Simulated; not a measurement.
{"formula": "NpTi4S8", "space_group": "R-3m", "property": "band gap", "method": {"name": "HSE06, without phonons or spin–orbit coupling", "program": "dft", "known_error": "We have no test on such magnets, and in our tests on four magnetic dioxides of actinides HSE06 missed the measured gap by 0.3 eV on average."}, "notes": ["Whether the gap is direct is judged in the zone of the magnetic cell, which is twice as large as the crystal's primitive cell and folds its bands.", "HSE06 can hold up moments and open a false gap in a compound that is really a metal, as many with one d electron or a mixed valence are.", "HSE06 with spin–orbit coupling isn't set up here for magnets.", "Spin–orbit coupling, which is left out, splits a partly filled f shell, and may change this gap markedly.", "The remaining notes are on the crystal's structure and ground state.", "A partly filled 5f shell has several states in r²SCAN, and a calculation can end in one that is up to 0.1 eV per atom above the lowest, with another gap and another ranking of the magnetic orders.", "The ground state's moments on neptunium are the spins alone, without the orbital moments that spin–orbit coupling brings. The real moments on neptunium, and their order, may be quite different, or they may vanish.", "r²SCAN puts the filled 5f levels of neptunium too high and the empty ones too low, which can close a gap.", "Without a U, r²SCAN can turn an insulating sulfide or selenide with moments into a metal, as r²SCAN did GaV₄S₈ in our tests, though most such metals had no gap in HSE06 either.", "r²SCAN can give a metal moments that are too large, or that the real one lacks, and can choose the wrong order."], "caution": "Some of these results are doubtful; see the notes after them.", "values": {"band_gap_eV": 0.07, "gap_type": "indirect", "least_direct_gap_eV": 0.71, "band_gap_with_spin_orbit_eV": null}, "structure": {"cell": {"a": 6.933, "c": 19.474}, "sites": [["Np", "3a", 0, 0, 0], ["Ti", "3b", 0, 0, 0.5], ["Ti", "9d", 0.5, 0, 0.5], ["S", "6c", 0, 0, 0.2376], ["S", "18h", 0.1628, 0.8372, 0.5739]], "relaxed_in": "r²SCAN", "starting_structure": "a calculated one from the Alexandria database"}, "ground_state": {"method": "r²SCAN", "program": "dft", "energy_above_hull_meV_per_atom": 7, "band_gap_eV": 0.0, "band_gap_with_spin_orbit_eV": 0.0, "magnetic_order": "antiferromagnetic"}, "notes_on_the_results": {"notes": ["HSE06's state is the lower of two that were found with the d or f orbitals filled differently, by 8 meV per atom.", "The remaining notes are on the crystal's structure and ground state.", "In its magnetic order, a distortion strains the crystal by up to 0.4% and shifts atoms by up to 0.01 Å, which is averaged out in the structure that is given."]}, "run_times": {"this_property": ["HSE06 single point with band energies, 3 runs (26 atoms, 30 k-points, spin-polarised): from 18 min to 31 min (both of those: bands at 8 k-points) on 32 vCPUs (Intel Xeon), summing to 68 min.", "PBEsol+U single point, 2 runs (26 atoms, 9 k-points, spin-polarised): 54 to 61 s each on 4 vCPUs (Intel Xeon).", "PBEsol+U search for the lowest filling of the orbitals (26 atoms, 9 k-points, spin-polarised, light settings): 9.6 min on 4 vCPUs (Intel Xeon).", "Together these used 37 vCPU-hours."]}}